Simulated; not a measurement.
{"formula": "PuNF", "space_group": "P4/nmm", "property": "relaxed structure and formation energy", "method": {"name": "r²SCAN", "program": "dft", "known_error": "On compounds of Pa to Cm in our tests, with or without rVV10, it missed over 50 measured formation enthalpies by 0.07 to 0.08 eV per atom and 147 volumes by 2.2% on average."}, "notes": ["A learned potential took the relaxation's first steps, and DFT finished it. No distortion of lower symmetry was looked for, except any that an order of spins or orbitals brings, so the crystal may be unstable against one.", "In our tests the cohesive energies of Th to Cm missed by up to 1 eV per atom.", "The density takes Pu's mass number as 244.", "The formation energy is relative to distorted δ-Pu (not its usual form, antiferromagnetic in r²SCAN, unlike the real metal), N₂ molecules and F₂ molecules.", "A partly filled 5f shell has several states in r²SCAN, and a calculation can end in one that is up to 0.1 eV per atom above the lowest, with another gap and another ranking of the magnetic orders.", "The moments on plutonium are the spins alone, without the orbital moment, which opposes the spin and is usually as large or larger. The real moments on plutonium, and their order, may be quite different, or they may vanish.", "Plutonium has no stable isotope, so this crystal is radioactive.", "r²SCAN can choose the wrong magnetic order, or give one to a crystal that really has none."], "values": {"formation_energy_eV_per_atom": -2.691, "cohesive_energy_eV_per_atom": 5.66, "band_gap_eV": 0.55, "gap_is_direct": true, "least_direct_gap_eV": 0.55, "density_g_per_cm3": 10.81, "volume_Å3_per_atom": 14.19, "magnetic_order": "ferromagnetic", "kind_of_order_is_decided_in_this_method": true, "net_moment_μB_per_formula_unit": 4.0, "dimensions_of_bonding": 3, "is_polar": false, "nearest_neighbours_Å": {"Pu–N": 2.26, "Pu–F": 2.57}, "neighbours": {"Pu": "4 N at 2.26 Å and 4 F at 2.57 Å [PuN₄F₄ cube]", "N": "4 Pu at 2.26 Å", "F": "4 Pu at 2.57 Å"}, "shortest_distances_of_other_pairs_Å": {"Pu–Pu": 3.58}}, "structure": {"origin_choice": 2, "cell": {"a": 3.871, "c": 5.681}, "sites": [["Pu", "2c", 0.25, 0.25, 0.2037], ["N", "2a", 0.75, 0.25, 0], ["F", "2b", 0.75, 0.25, 0.5]], "relaxed_in": "r²SCAN", "before_relaxation": {"source": "a guess, made by putting other elements into another crystal's structure, and relaxing or resizing it with learned potentials", "space_group": "P4/nmm", "origin_choice": 2, "cell": {"a": 3.853, "c": 5.693}, "sites": [["Pu", "2c", 0.25, 0.25, 0.2056], ["N", "2a", 0.75, 0.25, 0], ["F", "2b", 0.75, 0.25, 0.5]]}}, "notes_on_the_results": {"notes": ["Through its 4 N and 4 F, Pu shares edges with 12 Pu.", "No energy above the hull was calculated in this method.", "The band gap is direct, at M. Both edges of the gap belong to the majority spin. r²SCAN puts the filled 5f levels of plutonium too high and the empty ones too low, so the real gap may be much wider than r²SCAN's, as it was by 1.5 to 2 eV in our tests of three dioxides.", "The f electrons can settle in several states here, and a plain start needn't reach the lowest. So after a first relaxation and search of the magnetic orders, the DFT code searched for it, on coarse settings and with no symmetry imposed. The r²SCAN structure and order were then found again, starting from that search's orbitals, which may have less symmetry than the structure that is given. A lower state may still exist, as in a larger cell. Each search of the orbitals was also tried with a negligible U, of 10⁻⁶ eV, which can change where it ends. The crystal isn't compared with competing phases, since their orbitals weren't searched in that way. The ground state wasn't run with spin–orbit coupling, since such a run can't be started from chosen orbitals here."]}, "run_times": {"relaxation_and_ground_state": ["The learned potential PET-OMat, first guess at the structure, which DFT may not use (6 atoms): 6 s on 4 vCPUs (AMD EPYC).", "r²SCAN single point, 36 runs (spin-polarised): from 16 s (6 atoms, 490 k-points, light settings) to 16 min (24 atoms, 64 k-points, light settings) on 4 vCPUs (Intel Xeon), summing to 93 min.", "r²SCAN single point, 9 runs (spin-polarised): from 21 s (12 atoms, 270 k-points, light settings) to 2.1 min (12 atoms, 600 k-points) on 16 vCPUs, summing to 9.1 min.", "r²SCAN single point (6 atoms, 216 k-points, spin-polarised): 36 s on 8 vCPUs (Intel Xeon).", "r²SCAN relaxation, 5 runs (spin-polarised): from 19 s (6 atoms, 490 k-points, 7 steps) to 3.5 min (6 atoms, 480 k-points, 14 steps) on 16 vCPUs, summing to 8.8 min.", "r²SCAN relaxation (6 atoms, 216 k-points, spin-polarised, 11 steps): 8.4 min on 4 vCPUs (Intel Xeon).", "r²SCAN search for the lowest filling of the orbitals, 2 runs (6 atoms, 32 k-points, spin-polarised, light settings): 12 to 43 s each on 8 vCPUs (Intel Xeon).", "r²SCAN search for the lowest filling of the orbitals, 4 runs (spin-polarised, light settings): from 40 s (6 atoms, 32 k-points) to 1.8 min (12 atoms, 16 k-points) on 4 vCPUs (Intel Xeon), summing to 5.2 min.", "r²SCAN single point with band energies, 2 runs (6 atoms, 512 k-points, spin-polarised): 4.7 min (bands at 29 k-points) and 11 min (bands at 268 k-points) on 4 vCPUs (Intel Xeon).", "Together these used 13 vCPU-hours."]}}